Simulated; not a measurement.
{"property": "segregation of a dopant, solute or vacancy to a planar fault", "host": "Zr", "host_structure": "hcp", "fault": "I2 stacking fault on (0 0 0 1)", "guest": "Cr on a site of Zr", "series": ["Guests on sites of Zr at the I2 stacking fault on (0 0 0 1) in hcp Zr"], "definition": "A segregation energy is that of the cell with the guest at a site, less that with it at the reference, 11.6 Å from the fault's middle. A negative one means that the fault binds the guest.", "method": "r²SCAN, with plane waves and PAW, in a fixed periodic cell of 120 sites, in which the faults lie 26 Å apart and the guest 11.2 Å from its images. The learned potential PET-MAD, which knows no charge, relaxed 12 starts, with the guest or its neighbours pushed off each site. r²SCAN relaxed every atom, from each ideal site and from a form off it, keeping each start's symmetry. The plane waves faded out smoothly about a cutoff of 480 eV, with Gaussian smearing of 0.2 eV, and energies are taken to zero width. It was relaxed on 3×3×1 k-points, and its energy is on 6×6×2. The DFT code's search for lower electronic states ran on each final structure, on the coarser mesh, and included magnetic ones. PBEsol and RPBE repeated the main sites as single points on r²SCAN's structures, at 390 and 390 eV. The structures were scaled by 0.986 for PBEsol and 1.007 for RPBE, which brings the pure host to that functional's own volume. There is no spin–orbit coupling, and no vibration or temperature. Neighbours are listed out to 3.89 Å, or to 1.22 times the nearest one's distance if that is more.", "known_errors": "No segregation energy has been checked directly. The changes that they imply in an intrinsic fault's energy missed their check against four measured alloys of Cu and Ag, with 5 to 10% of solute: all fell, as measured, but the median error was 75% (8 mJ/m²), and the three of Cu fell too far. Wider or longer cells, or denser k-meshes, moved the energies of ten substitutional solutes in nonmagnetic elemental metals by 0.005 eV (5%) on average, and at most by 0.02. Larger cells weren't tried in compounds. A search with three times the starts and no symmetry changed one of 13 cases drawn at random, none of them an interstitial, by over 0.01 eV. That was Ni in TiN, by 0.06, which can leave its site in several directions. A metal's expansion is an estimate, corrected by the finer mesh's stress and a guessed stiffness, and can differ by 0.05 Å from its relaxed structure's.", "segregation_energy_on_the_site_nearest_the_fault's_middle_eV": {"r2SCAN": -0.034, "PBEsol": 0.03, "RPBE": 0.006}, "agreement": "The methods disagree on the sign. They span 0.064, or 274% of their mean size.", "lowest_site_near_the_fault": {"height_ang": -3.88, "segregation_energy_eV": {"r2SCAN": -0.152, "PBEsol": -0.092, "RPBE": -0.104}}, "sites": [{"height_ang": -1.29, "segregation_energy_eV": {"r2SCAN": -0.034, "PBEsol": 0.03, "RPBE": 0.006}, "r2SCAN": {"without_the_guest": {"stacking": "cubic", "neighbours_ang": "6 Zr at 3.195, 6 Zr at 3.245"}, "neighbours_ang": "2 Zr at 3.146, 3 Zr at 3.151, 1 Zr at 3.168, 2 Zr at 3.205, 4 Zr at 3.210", "move_off_the_site_ang": 0.01, "moment_muB": 3.67, "segregation_on_the_coarser_mesh_eV": -0.068}}, {"height_ang": -3.88, "segregation_energy_eV": {"r2SCAN": -0.152, "PBEsol": -0.092, "RPBE": -0.104}, "r2SCAN": {"without_the_guest": {"stacking": "hexagonal", "neighbours_ang": "6 Zr at 3.195, 6 Zr at 3.245"}, "neighbours_ang": "3 Zr at 3.115, 2 Zr at 3.135, 1 Zr at 3.140, 3 Zr at 3.227, 3 Zr at 3.232", "move_off_the_site_ang": 0.01, "moment_muB": 3.68, "segregation_on_the_coarser_mesh_eV": -0.178}}, {"height_ang": -9.04, "segregation_energy_eV": {"r2SCAN": 0.006}, "r2SCAN": {"without_the_guest": {"stacking": "hexagonal", "neighbours_ang": "6 Zr at 3.185, 6 Zr at 3.245"}, "neighbours_ang": "3 Zr at 3.121, 3 Zr at 3.130, 6 Zr at 3.218", "move_off_the_site_ang": 0.0, "moment_muB": 3.66, "segregation_on_the_coarser_mesh_eV": -0.002}}, {"height_ang": -11.62, "role": "the reference", "stands_at_eV": 0.0, "r2SCAN": {"without_the_guest": {"stacking": "hexagonal", "neighbours_ang": "6 Zr at 3.187, 6 Zr at 3.245"}, "neighbours_ang": "6 Zr at 3.128, 6 Zr at 3.217", "move_off_the_site_ang": 0.0, "moment_muB": 3.66}}], "change_in_the_fault's_energy_for_each_percent_of_those_sites_mJ_per_m2": {"about": "It's an estimate for dilute guests spread at random, with no segregation. One part sums the energies on the 4 atomic planes of Zr nearest the fault, and is uncertain by about 0.4, from the reference alone. The other is from the clean fault's energies in the DFT code under biaxial strains of ±2%, as each per cent changes the lattice by −0.101%, taken as alike along all axes.", "r2SCAN": -7.4, "its_parts": {"from_the_sites": -6.5, "from_the_lattice": -0.8}}, "relaxation_volume_at_the_reference_from_the_cell's_pressure_r2SCAN_ang3": -7.2, "clean_fault_r2SCAN": {"energy_mJ_per_m2": 286, "expansion_along_the_normal_ang": 0.04, "volume_for_each_site_ang3": 23.54}, "perfect_crystal_r2SCAN": {"space_group": "P6_3/mmc (194)", "unstrained_cell_to_which_the_indices_refer": {"a_ang": 3.245, "b_ang": 3.245, "c_ang": 5.155, "alpha": 90.0, "beta": 90.0, "gamma": 120.0}, "bulk_modulus_at_fixed_shape_and_sites_GPa": 95}, "structures_r2SCAN": {"about": "The atoms are those nearest the guest, in Å from it, with z along the fault's normal.", "cell_ang": [[9.734, -5.62, 0.0], [0.0, 11.24, 0.0], [-1.622, -0.937, 25.819]], "at_a_height_of_-1.29_ang": ["Cr 0.000 0.000 0.000", "Zr -1.589 0.932 2.549", "Zr 0.013 -1.843 2.550", "Zr 1.583 -0.917 -2.566", "Zr -0.001 1.829 -2.565", "Zr -1.587 -0.916 -2.565", "Zr 1.620 0.935 2.557", "Zr 1.597 2.778 -0.005", "Zr 3.205 -0.007 -0.006", "Zr -1.609 -2.777 -0.006", "Zr -3.209 -0.006 -0.006", "Zr -1.602 2.782 -0.007", "Zr 1.609 -2.780 -0.006", "Zr -3.260 -1.883 2.601", "Zr 3.266 1.885 -2.606", "Zr 0.000 -3.772 -2.606", "Zr -3.267 1.885 -2.608", "Zr 0.013 3.786 2.600", "Zr 3.286 -1.883 2.600", "Zr 0.002 0.002 -5.145", "Zr -1.605 -0.927 5.155", "Zr 1.631 -0.929 5.155", "Zr 0.011 1.875 5.155", "Zr -4.839 0.930 2.574", "Zr -1.615 -4.657 2.576", "Zr -3.212 3.750 2.576", "Zr 1.642 -4.658 2.577", "Zr 1.613 4.669 -2.575", "Zr 4.851 -0.937 -2.575", "Zr 3.236 -3.735 -2.576"], "at_the_reference": ["Cr 0.000 0.000 0.000", "Zr 1.593 -0.920 2.529", "Zr -0.001 1.840 2.529", "Zr -1.594 -0.920 2.529", "Zr -1.592 -0.919 -2.532", "Zr 1.592 -0.919 -2.532", "Zr 0.000 1.839 -2.532", "Zr 1.643 2.766 -0.003", "Zr 3.217 0.040 -0.003", "Zr -1.573 -2.806 -0.003", "Zr -3.217 0.041 -0.003", "Zr 1.573 -2.807 -0.003", "Zr -1.644 2.766 -0.003", "Zr 3.265 1.885 2.586", "Zr -0.001 -3.771 2.586", "Zr -3.266 1.885 2.586", "Zr 3.266 1.885 -2.590", "Zr 0.000 -3.771 -2.590", "Zr -3.266 1.886 -2.590", "Zr -0.002 -0.001 5.092", "Zr 0.002 0.001 -5.102", "Zr -4.850 -0.924 2.567", "Zr -3.225 -3.738 2.567", "Zr 3.223 -3.738 2.568", "Zr -1.626 4.661 2.568", "Zr 3.224 -3.738 -2.570", "Zr 4.849 -0.924 -2.570", "Zr -1.625 4.661 -2.570", "Zr 1.624 4.661 -2.570", "Zr -0.001 5.591 -0.003"]}, "run_times": ["r²SCAN relaxation of the perfect crystal, in the DFT code (2 atoms): 15 s on 8 vCPUs (AMD EPYC).", "r²SCAN relaxation of a fault, with single points of it and of the perfect crystal, in the DFT code (10 atoms): 122 s on 16 vCPUs (AMD EPYC).", "a search of a guest's sites and forms on the learned potential PET-MAD (120 atoms): 33 s on 16 vCPUs (AMD EPYC).", "r²SCAN runs of the wide cell without a guest, in the DFT code, 2 runs (120 atoms): 157 to 317 s each on 16 vCPUs (AMD EPYC, AMD EPYC 9755).", "r²SCAN relaxation and single point of a guest at one site, in the DFT code (120 atoms): 1,234 s on 32 vCPUs (AMD EPYC).", "r²SCAN relaxation and single point of a guest at one site, in the DFT code, 7 runs (120 atoms): 73 to 101 s each on one H100.", "PBEsol search for the perfect crystal's volume, in the DFT code (2 atoms): 27 s on 8 vCPUs (Intel Xeon).", "PBEsol single points on r²SCAN's structures, in the DFT code (120 atoms): 1,443 s on 16 vCPUs (Intel Xeon).", "PBEsol single points on r²SCAN's structures, in the DFT code, 2 runs (120 atoms): 37 to 39 s each on one H100.", "RPBE search for the perfect crystal's volume, in the DFT code (2 atoms): 25 s on 8 vCPUs (Intel Xeon).", "RPBE single points on r²SCAN's structures, in the DFT code (120 atoms): 1,423 s on 16 vCPUs (Intel Xeon).", "RPBE single points on r²SCAN's structures, in the DFT code, 2 runs (120 atoms): 41 s each on one H100."]}